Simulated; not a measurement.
{"formula": "RbKSrCl4", "space_group": "I4mm", "property": "refractive index and optical absorption", "method": {"name": "r²SCAN+rVV10 by independent particles, moved to HSE06's gap, without excitons, local fields, phonons or spin–orbit coupling", "program": "dft", "known_error": "In our tests on 54 crystals with direct gaps over 1.2 eV, it missed the refractive index measured below the gap by 3% on average, while Abbe numbers were about a quarter too high, and absorption near the edge was often only half the measured."}, "notes": ["The onsets rest on HSE06's gap, which is too narrow in such halides, and leave out excitons, which lower a real edge and so take back part of that error. In our tests on five, that gap lay from 1.5 eV under the measured edge of absorption to 0.3 above it.", "The remaining notes are on the crystal's structure and ground state.", "The gap of a halide in r²SCAN+rVV10 is typically 25 to 35% too narrow, by our tests."], "values": {"refractive_index_at_long_wavelengths": 1.54, "electronic_permittivity": 2.38, "refractive_index_at_589_nm": 1.56, "birefringence_at_long_wavelengths": 0.007, "birefringence_at_589_nm": 0.007, "abbe_number": 46, "onset_of_direct_absorption_at_1_per_μm_eV": 6.01, "onset_above_band_gap_eV": 0.13, "onset_of_direct_absorption_at_10_per_μm_eV": 7.09, "direct_absorption_at_589_nm_per_μm": 0, "efficiency_of_an_ideal_solar_cell_0.5_μm_thick_by_direct_absorption_percent": 0.0}, "structure": {"cell": {"a": 5.549, "c": 16.271}, "sites": [["Rb", "2a", 0, 0, 0], ["K", "2a", 0, 0, 0.2779], ["Sr", "2a", 0, 0, 0.637], ["Cl", "2a", 0, 0, 0.4632], ["Cl", "2a", 0, 0, 0.8096], ["Cl", "4b", 0, 0.5, 0.1407]], "relaxed_in": "r²SCAN+rVV10", "starting_structure": "a calculated one from the Alexandria database"}, "ground_state": {"method": "r²SCAN+rVV10", "program": "dft", "energy_above_hull_meV_per_atom": 115, "magnetic_order": "none"}, "notes_on_the_results": {"notes": ["Every transition is moved up by 0.72 eV, which makes the least direct gap 5.97 eV, as in HSE06. The band gap in HSE06 is 5.88 eV, and without phonons nothing is absorbed between the two.", "The transition across r²SCAN+rVV10's least direct gap, at Γ, is allowed: its Kane energy 2|p|²/m is 2.34 eV, as a mean over polarisations (3.5 across c and 0.00 along c). That is summed over the 2 transitions within about 0.03 eV of the lowest. Another strong transition lies only 0.11 eV higher, and isn't counted.", "Some polarisation reaches 1 per μm at 5.99 eV, and at 6.09 eV all of them do, a spread of 0.10 eV. By axis, it is first reached at 5.99 eV across c and 6.09 eV along c.", "Up to 13 eV, the mean ε₂, smoothed by 0.1 eV, has peaks of 3.1 at 9.1 eV and 3.4 at 11.0 eV."]}, "run_times": {"this_property": ["HSE06 single point with band energies (7 atoms, 32 k-points, bands at 2 k-points): 15 s on 16 vCPUs (Intel Xeon).", "r²SCAN+rVV10 single point with independent-particle optics (7 atoms, 75 k-points, 76 bands, k·p interpolation between the k-points): 31 s on 4 vCPUs (Intel Xeon).", "r²SCAN+rVV10 single point with independent-particle optics (7 atoms, 75 k-points, 1 k-point for the optics, 29 empty bands): 38 s on 4 vCPUs (Intel Xeon).", "Together these used 8.6 vCPU-minutes."]}}